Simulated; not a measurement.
{"formula": "HgSe", "space_group": "P3_221", "property": "effective masses", "method": {"name": "r²SCAN+rVV10 without spin–orbit coupling or phonons, as the bare bands' conductivity masses, averaged over each edge's carriers at 300 K", "program": "The DFT code and BoltzTraP2 26.3.1", "known_error": "In our tests against HSE06 with spin–orbit coupling, r²SCAN's mean masses were 8% off for the electrons of 12 semiconductors and 13% off for the holes of nine, which were mostly too light."}, "notes": ["A carrier's mass is the harmonic mean over directions.", "The distance to the next band is the least at one k-point, among the states within 0.1 eV of the edge.", "Spin–orbit coupling on its heavy atoms can change the masses markedly.", "Coordinates of k are in the reciprocal axes of the conventional cell.", "The remaining notes are on the crystal's structure and ground state.", "Without spin–orbit coupling, a narrow gap in r²SCAN+rVV10 of a compound of Sb, Te, Hg or Tl can be too wide as well as too narrow."], "values": {"electron_mass_mₑ": 0.49, "electron_masses_by_direction_mₑ": {"in the ab plane": 0.65, "along c": 0.32}, "electron_density_of_states_mass_mₑ": 0.6, "effective_density_of_conduction_states_at_300_K_per_cm3": 1.2e+19, "conduction_bottom_at": "Γ", "distance_to_the_next_conduction_band_eV": 1.88, "hole_mass_mₑ": 1.5, "hole_masses_by_direction_mₑ": {"in the ab plane": 1.1, "along c": 3.4}, "hole_density_of_states_mass_mₑ": 3.8, "effective_density_of_valence_states_at_300_K_per_cm3": 1.9e+20, "valence_top_at": "near k = (0.04, 0, 0.44)", "distance_to_the_next_valence_band_eV": 0.0}, "measured": ["Measured on HgSe (F-43m): electron mass 0.03 m_e (density-of-states).", "Measured on HgSe (zinc blende, F-43m): electron mass 0.03 m_e.", "Measured on HgSe (zinc blende, F-43m): hole mass 0.78 m_e (single value).", "Measured on HgSe (zinc blende, F-43m): hole mass 0.78 m_e."], "structure": {"cell": {"a": 4.298, "c": 9.795}, "sites": [["Hg", "3a", 0.304, 0, "2/3"], ["Se", "3b", 0.4857, 0, "1/6"]], "relaxed_in": "r²SCAN+rVV10", "starting_structure": "a calculated one from the Materials Project"}, "ground_state": {"method": "r²SCAN+rVV10", "program": "dft", "energy_above_hull_meV_per_atom": 0, "magnetic_order": "none"}, "run_times": {"this_property": ["r²SCAN+rVV10 single point with band energies, 3 runs (6 atoms, 81 k-points): from 7 s (bands at 1 k-point) to 22 s (bands at 54 k-points) on 4 vCPUs, summing to 37 s.", "r²SCAN+rVV10 single point with band energies, 4 runs (6 atoms, 81 k-points): from 16 s to 27 s (both of those: bands at 320 k-points) on 16 vCPUs, summing to 83 s.", "BoltzTraP2, band interpolation and Boltzmann transport (6 atoms, 4 bands, 463 irreducible k-points): 26 s on 4 vCPUs (Intel Xeon).", "Together these used 26 vCPU-minutes."]}}